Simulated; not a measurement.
{"formula": "Zr8RhPd3", "space_group": "P4/mmm", "property": "relaxed structure and formation energy", "method": {"name": "r²SCAN", "program": "dft", "known_error": "On alloys and other crystals with few anions or none in our tests, it missed measured formation enthalpies by 0.05 eV per atom and volumes by 1.5% on average. Its competing phases and elements may have used any of our builds. Put on one zero, their energies agreed within 0.13 meV per atom in nine of ten, but about one magnetic run in fifty ended in another state."}, "notes": ["A learned potential took the relaxation's first steps, and DFT finished it. No distortion of lower symmetry was looked for, except any that an order of spins or orbitals brings, so the crystal may be unstable against one.", "The hull is built from a list of measured and predicted phases of these elements, in the same method. Most of those were relaxed by a learned potential and then loosely by DFT, which in a few left the potential's cell as it was.", "In our tests the cohesive energies of 22 transition metals missed by 0.4 eV per atom on average, and a compound carries its elements' errors in proportion.", "The states at the Fermi level are averaged over about 0.1 eV.", "A label such as Zr1 counts that element's sites, in the structure's order.", "The formation energy is relative to ω-Zr (lower in r²SCAN than its usual form), fcc Rh and fcc Pd (ferromagnetic in r²SCAN, unlike the real metal; the moments lower that metal by about 10 meV per Pd atom).", "Our list of phases has no other structure of this formula, so none was compared."], "structure": {"cell": {"a": 3.322, "c": 21.574}, "sites": [["Zr", "2g", 0, 0, 0.1693], ["Zr", "2g", 0, 0, 0.327], ["Zr", "2h", 0.5, 0.5, 0.0752], ["Zr", "2h", 0.5, 0.5, 0.4212], ["Rh", "1a", 0, 0, 0], ["Pd", "1b", 0, 0, 0.5], ["Pd", "2h", 0.5, 0.5, 0.2483]], "relaxed_in": "r²SCAN", "before_relaxation": {"source": "a guess, made by putting other elements into another crystal's structure, and relaxing or resizing it with learned potentials", "space_group": "P4/mmm", "cell": {"a": 3.349, "c": 21.351}, "sites": [["Zr", "2g", 0, 0, 0.1688], ["Zr", "2g", 0, 0, 0.3269], ["Zr", "2h", 0.5, 0.5, 0.0754], ["Zr", "2h", 0.5, 0.5, 0.4208], ["Rh", "1a", 0, 0, 0], ["Pd", "1b", 0, 0, 0.5], ["Pd", "2h", 0.5, 0.5, 0.2477]]}}, "values": {"formation_energy_eV_per_atom": -0.513, "energy_above_hull_meV_per_atom": 3, "cohesive_energy_eV_per_atom": 5.79, "band_gap_eV": 0.0, "states_at_fermi_level_per_eV_per_atom": 0.71, "unenhanced_sommerfeld_coefficient_mJ_per_K2_per_mol_of_atoms": 1.66, "density_g_per_cm3": 8.04, "volume_Å3_per_atom": 19.84, "magnetic_order": "none", "dimensions_of_bonding": 3, "is_polar": false, "nearest_neighbours_Å": {"Zr–Rh": 2.85, "Zr–Pd": 2.9}, "neighbours": {"Zr1, Zr2 and Zr4": "4 Pd at 2.90 Å and 9 Zr at 3.10 to 3.40 Å", "Zr3": "4 Rh at 2.85 Å and 9 Zr (4 at 3.10, 1 at 3.25 and 4 at 3.32 Å)", "Rh": "8 Zr at 2.85 Å and 4 Rh at 3.32 Å", "Pd1 and Pd2": "8 Zr at 2.90 Å and 4 Pd at 3.32 Å"}, "lowest_mixture_of_other_formulas": [{"formula": "Zr2Pd", "space_group": "I4/mmm", "share_of_atoms": 0.5, "formation_energy_eV_per_atom": -0.49, "structure_is_from": "the Materials Project"}, {"formula": "Zr4RhPd", "space_group": "Cmmm", "share_of_atoms": 0.5, "formation_energy_eV_per_atom": -0.542, "structure_is_from": "OQMD"}], "energy_above_that_mixture_meV_per_atom": 3}, "notes_on_the_results": {"notes": ["The relaxed crystal is itself among the listed phases, one built by analogy with a form of Zr₈Pd₃Ag.", "No lower state came from starting with parallel spins."]}, "run_times": {"relaxation_and_ground_state": ["The learned potential PET-MAD, first guess at the structure, which DFT may not use (12 atoms): 12 s on 4 vCPUs (AMD EPYC).", "r²SCAN single point, 5 runs (12 atoms): from 12 s (128 k-points, light settings) to 27 s (484 k-points) on 4 vCPUs (AMD EPYC), summing to 1.7 min.", "r²SCAN relaxation, 2 runs (12 atoms): 12 s (162 k-points, 5 steps) and 15 s (484 k-points, 4 steps) on 16 vCPUs (AMD EPYC).", "r²SCAN single point with band energies (12 atoms, 196 k-points, bands at 120 k-points): 14 s on 16 vCPUs (AMD EPYC).", "Together these used 19 vCPU-minutes."]}}